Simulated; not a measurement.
{"material": "Mg₃La on ZnO(0001)", "family": "contacts to zinc oxide and gallium oxide", "design": {"semiconductor": "ZnO", "face": "(0001)", "contact": "Mg3La"}, "name": "Mg₃La on ZnO(0001)", "semiconductor": "ZnO", "semiconductor_face": "(0001)", "contact": "Mg3La", "contact_structure": "relaxed from COD 1539226", "contact_space_group": "Fm-3m", "spin": "none, so any magnetic order is left out", "terminating_element": null, "segregated_element": null, "method": "Periodic cells of alternating semiconductor and contact, each with two interfaces and its own orientation of the contact, which takes the strain. The learned potential PET-MAD chose each cell's endings and arrangement. Our DFT code then relaxed all but the semiconductor's middle in r²SCAN (PAW, 480 eV). A barrier joins r²SCAN's Fermi level to the bulk's HSE06 band edges through the electrostatic potential in that middle, with spin–orbit coupling in the valence edge. It is the named face's, and the interface energy is the mean of that face's and the opposite one's. The interface energy is against the bulk semiconductor and the strained contact, whose strain energy is the learned potential's, at the chemical potentials given, which are in the middle of any range that is left free, and against the pure element for any added atoms. That with no reservoir has each cell at the potentials that favour it least, of those that the two crystals allow. A relaxation has settled once its forces are under 0.12 eV/Å and the next step promises under 0.03 eV, or once they are under 0.35 eV/Å and two steps have gained under 0.03 eV.", "check_against_measurements": {"summary": "This method failed its comparison with measurements on such contacts. Against published electron barriers of 28 contacts on ZnO and β-Ga₂O₃, it was 0.57 eV off (root mean square), and 0.28 eV too low on average. The difference between two contacts was 0.75 eV off, which is worse than the 0.25 eV of predicting none, as it makes barriers vary with the metal far more than measured ones do. Compounds and interface energies are unchecked. That comparison came before the search was made to favour stoichiometric faces, and a rerun of most of its cases was still worse than predicting none. The calculated gaps of ZnO and β-Ga₂O₃ are only 2.50 and 4.19 eV, against a measured 3.35 (as quoted in Allen's thesis, University of Canterbury, 2008) and 4.88 (as quoted by Mock et al., Physical Review B 96, 245205, 2017), so hole barriers are probably too low. So these values are this method's, and aren't known to be a real contact's.", "properties": {}}, "notes": ["on this polar face the barrier is rough, as the potential's slope in the semiconductor's middle is followed in a straight line to the face", "every interface is clean and at 0 K; the search lets the outer 3 to 4 Å of each crystal mix, which for a reactive metal can take up most or all of the contact, as that may be only 11 Å thick", "the search is short and can miss the lowest arrangement, and the barriers have no image lowering or band bending", "the k-mesh is shifted to leave out the zone's centre, so states at a band's very edge aren't sampled; a negative barrier means that the Fermi level lies in the band, and its size is rough", "VASP supplied the band edges' small steps from the k-mesh to the true extrema, and the spin–orbit shift", "in choosing the cells, any more or less O than a stoichiometric face has was priced at whichever end of the semiconductor's range of chemical potentials favours it least", "the search could add or remove outer atoms, so the element that meets the contact needn't be the one that usually ends this face"], "caution": "Some of these results are doubtful; see the notes after them.", "electron_barrier_eV": 0.06, "hole_barrier_eV": 2.44, "hse06_band_gap_eV": 2.5, "interface_energy_J_per_m2": -7.73, "interface_energy_with_no_reservoir_J_per_m2": -5.17, "values_are": "means over the cells", "cells_without_a_result": 0, "barrier_standard_error_eV": 0.27, "barrier_standard_error_is": "from the 0.27 eV by which such a contact's cells usually scatter", "chemical_potentials_against_the_elements_eV": {"Zn": -1.64, "O": -1.64, "Mg": -0.1, "La": -0.31}, "cells": [{"contact_face": "(111)", "contact_strains_percent": [5.8, 5.8], "area_angstrom2": 27.3, "formula": "La5Mg10O29Zn24", "electron_barrier_eV": 0.06, "hole_barrier_eV": 2.44, "interface_energy_J_per_m2": -7.73, "rough_electron_barrier_at_the_opposite_face_eV": -0.57, "depth_of_the_deepest_atom_whose_bonding_differs_from_the_bulks_angstrom": 5.3, "k_mesh": [6, 6, 1], "largest_force_eV_per_angstrom": 0.07, "relaxation_settled": true, "thickest_mixed_layer_angstrom": 6.5, "contact_atoms": 15, "contact_atoms_over_3.6_angstrom_from_the_semiconductors": 0, "structure_from_the_learned_potential": {"lattice_angstrom": [[0.0, 5.61, 0.0], [-4.858, -2.805, 0.0], [-1.035, 1.549, 35.32]], "species": ["O", "Mg", "O", "La", "O", "Mg", "O", "Mg", "Zn", "La", "Zn", "Zn", "O", "O", "O", "Zn", "Zn", "Zn", "O", "O", "O", "Zn", "Zn", "Zn", "O", "O", "O", "Zn", "Zn", "Zn", "O", "O", "O", "Zn", "Zn", "Zn", "O", "O", "O", "Zn", "Zn", "Zn", "O", "O", "O", "Zn", "Zn", "Zn", "Zn", "Zn", "Zn", "O", "Mg", "Mg", "La", "O", "O", "O", "La", "Mg", "O", "O", "O", "Mg", "Mg", "La", "Mg", "Mg"], "cartesian_positions_angstrom": [[-3.849, -0.849, -17.295], [-4.197, -2.211, -15.908], [-1.183, 0.132, -15.388], [-0.773, 3.289, -14.458], [-3.785, -1.048, -14.211], [-2.321, 0.267, -13.783], [-0.865, 4.818, -12.814], [-4.165, -2.344, -12.712], [-1.899, 1.99, -11.822], [-1.604, -0.897, -10.538], [-4.791, -0.815, -10.251], [-3.398, 1.771, -10.011], [-1.613, 4.678, -8.2], [0.004, 1.864, -8.218], [-3.245, 1.873, -8.063], [-1.594, 2.797, -7.516], [-3.252, -0.025, -7.493], [-0.013, 0.029, -7.488], [-3.239, -0.007, -5.54], [-0.005, 0.005, -5.537], [-1.614, 2.808, -5.557], [-0.004, 1.872, -4.889], [-1.62, 4.67, -4.893], [-3.236, 1.87, -4.904], [0.0, 1.87, -2.929], [-1.619, 4.675, -2.929], [-3.239, 1.87, -2.929], [-3.239, 0.0, -2.296], [0.0, 0.0, -2.296], [-1.619, 2.805, -2.296], [-3.239, 0.0, -0.316], [0.0, 0.0, -0.316], [-1.619, 2.805, -0.316], [0.0, 1.87, 0.316], [-1.619, 4.675, 0.316], [-3.239, 1.87, 0.316], [0.0, 1.87, 2.296], [-1.619, 4.675, 2.296], [-3.239, 1.87, 2.296], [-3.239, 0.0, 2.929], [0.0, 0.0, 2.929], [-1.619, 2.805, 2.929], [-3.254, 0.007, 4.923], [0.01, 0.008, 4.919], [-1.626, 2.792, 4.928], [-0.003, 1.866, 5.571], [-1.619, 4.678, 5.571], [-3.25, 1.87, 5.641], [-0.195, 5.245, 7.743], [-1.839, 3.08, 7.68], [-2.865, 0.028, 7.696], [-4.85, -0.902, 7.609], [-3.251, 1.867, 9.762], [-0.002, 1.832, 9.623], [-1.611, 4.651, 10.776], [-4.405, 0.574, 10.911], [-3.695, 3.489, 10.89], [-1.617, 1.514, 10.916], [-3.331, 1.666, 12.807], [-0.098, 1.644, 12.375], [-0.627, -0.249, 12.832], [-3.456, -0.646, 13.61], [-1.426, 2.516, 14.032], [-1.625, 4.524, 14.24], [-2.669, 2.186, 15.787], [0.396, 2.229, 15.918], [-1.24, 4.858, 17.18], [-3.507, 2.062, 18.536]]}, "structure_relaxed_in_r2scan": {"lattice_angstrom": [[0.0, 5.61, 0.0], [-4.858, -2.805, 0.0], [-0.862, 1.452, 35.404]], "species": ["O", "Mg", "O", "La", "O", "Mg", "O", "Mg", "Zn", "La", "Zn", "Zn", "O", "O", "O", "Zn", "Zn", "Zn", "O", "O", "O", "Zn", "Zn", "Zn", "O", "O", "O", "Zn", "Zn", "Zn", "O", "O", "O", "Zn", "Zn", "Zn", "O", "O", "O", "Zn", "Zn", "Zn", "O", "O", "O", "Zn", "Zn", "Zn", "Zn", "Zn", "Zn", "O", "Mg", "Mg", "La", "O", "O", "O", "La", "Mg", "O", "O", "O", "Mg", "Mg", "La", "Mg", "Mg"], "cartesian_positions_angstrom": [[-4.08, -0.645, -17.114], [-4.135, -2.195, -15.883], [-1.137, 0.025, -15.445], [-0.706, 3.283, -14.557], [-3.765, -1.05, -14.161], [-2.26, 0.236, -13.831], [-0.826, 4.792, -12.827], [-4.146, -2.35, -12.678], [-1.869, 1.955, -11.853], [-1.574, -0.937, -10.566], [-4.774, -0.868, -10.238], [-3.322, 1.752, -10.022], [-1.612, 4.674, -8.218], [0.0, 1.862, -8.211], [-3.256, 1.875, -8.065], [-1.6, 2.803, -7.52], [-3.248, -0.024, -7.511], [-0.022, 0.024, -7.488], [-3.239, -0.008, -5.552], [-0.009, 0.005, -5.535], [-1.615, 2.809, -5.557], [-0.003, 1.875, -4.891], [-1.624, 4.672, -4.891], [-3.238, 1.869, -4.906], [0.0, 1.87, -2.929], [-1.619, 4.675, -2.929], [-3.239, 1.87, -2.929], [-3.239, 0.0, -2.296], [0.0, 0.0, -2.296], [-1.619, 2.805, -2.296], [-3.239, 0.0, -0.316], [0.0, 0.0, -0.316], [-1.619, 2.805, -0.316], [0.0, 1.87, 0.316], [-1.619, 4.675, 0.316], [-3.239, 1.87, 0.316], [0.0, 1.87, 2.296], [-1.619, 4.675, 2.296], [-3.239, 1.87, 2.296], [-3.239, 0.0, 2.929], [0.0, 0.0, 2.929], [-1.619, 2.805, 2.929], [-3.254, 0.006, 4.907], [0.015, 0.013, 4.895], [-1.619, 2.792, 4.911], [0.001, 1.866, 5.569], [-1.611, 4.686, 5.662], [-3.243, 1.87, 5.488], [-0.398, 5.397, 7.854], [-1.589, 3.177, 7.817], [-2.907, -0.271, 7.851], [-4.868, -0.968, 7.635], [-3.251, 1.852, 9.711], [-0.01, 1.834, 9.723], [-1.638, 4.619, 10.881], [-4.392, 0.553, 10.996], [-3.722, 3.463, 10.966], [-1.631, 1.561, 10.983], [-3.334, 1.689, 12.784], [-0.101, 1.648, 12.438], [-0.651, -0.224, 12.924], [-3.497, -0.61, 13.771], [-1.494, 2.537, 14.146], [-1.63, 4.55, 14.332], [-2.732, 2.282, 15.811], [0.336, 2.274, 15.955], [-1.232, 4.859, 17.258], [-3.336, 1.961, 18.604]]}}], "notes_on_the_results": {"notes": ["in cell 1 one or more of the contact's atoms have at least four O neighbours, as in their oxide, which the mixed layer's thickness can miss; the barrier is that of this reacted interface", "in cell 1 the two interfaces together hold much more O than the semiconductor's formula gives, as the search could add and remove atoms; a real contact with less O to draw on could have another barrier", "in cell 1 none of the contact's atoms is clear of the semiconductor's, so the Fermi level is the reacted layer's, which needn't be a metal", "at electron barriers under 0.37 eV the Fermi level is inside r²SCAN's own conduction band, whose electrons may hold the barrier up", "in its cell the two crystals have mixed, so the interface isn't abrupt: the barrier there is that of the mixed layer found, and not of the contact's own crystal and face, and the interface energy includes the heat of that reaction, as far as this thin cell and short search let it go", "the search could add or remove atoms at the chemical potentials given, as if from a reservoir, and the interface energy includes what that gained; had the two crystals been their only source, with pure elements left over, the same cells would give −5.17 J/m², or less if those elements reacted in turn"]}, "run_times": ["structure search with the learned potential PET-MAD, 2 runs (68 to 165 atoms): 451 to 1,080 s each on 16 vCPUs (AMD EPYC).", "r²SCAN relaxation in our DFT code (68 atoms): 375 s on 16 vCPUs (Intel Xeon).", "r²SCAN single point in our DFT code (68 atoms): 173 s on 16 vCPUs (Intel Xeon)."]}